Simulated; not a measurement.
{"formula": "Tl2VBr4", "space_group": "Pbam", "property": "electric field gradients and quadrupole couplings", "method": {"name": "r²SCAN+U+rVV10 (U = 1 eV on V)", "program": "dft", "known_error": "In our tests on 74 crystals, none a known magnet or with a U, 83 quadrupole couplings lay typically 10% from the measured ones, but small ones can be far off, and in four salts with nearly degenerate d orbitals Fe's Mössbauer splittings were mostly 1.6 to 3 times too large."}, "notes": ["The gradients are for atoms at rest. Vzz is the tensor's principal value of largest size. A coupling is the size of eQVzz/h, for the isotope's tabulated quadrupole moment Q (Stone, IAEA, INDC(NDS)-0833, 2021). A site's number counts its element's sites in the structure's order.", "Spin–orbit coupling is left out, which can move the gradients at and beside Tl. In our tests it moved some heavy elements' by next to nothing, and Bi's in Bi₂Se₃ by over half.", "We haven't compared a gradient at Tl with measurement, so the known error doesn't cover it.", "The gradients are those of the magnetic state, whose order, uneven filling of the orbitals or slight distortion can give a site a gradient or an asymmetry that the structure's symmetry forbids. Where it makes a site's atoms differ, the largest is given. An NQR line leaves out the hyperfine field of that order, which would split it.", "The remaining notes are on the crystal's structure and ground state.", "In our tests on five chlorides and bromides, the gap in r²SCAN with a U was up to 1.5 eV too narrow.", "With spin–orbit coupling a gap in r²SCAN+U+rVV10 is usually too narrow, so it needn't be nearer the real one than the gap without.", "r²SCAN+U+rVV10 can choose the wrong magnetic order, or give one to a crystal that really has none."], "caution": "The crystal's structure or ground state is in some doubt; see the notes after the results.", "structure": {"cell": {"a": 8.65, "b": 12.163, "c": 4.02}, "sites": [["Tl", "4g", 0.0732, 0.3352, 0], ["V", "2b", 0, 0, 0.5], ["Br", "4g", 0.1823, 0.0699, 0], ["Br", "4h", 0.1391, 0.808, 0.5]], "relaxed_in": "r²SCAN+U+rVV10 (U = 1 eV on V)", "starting_structure": "a calculated one from the Alexandria database"}, "values": {"sites": {"Tl": {"Vzz_1e21_V_per_m2": -6.87, "asymmetry": 0.04}, "V": {"Vzz_1e21_V_per_m2": -1.45, "asymmetry": 0.53, "isotope": "51V", "quadrupole_coupling_size_MHz": 1.83, "highest_NQR_line_MHz": 0.38}, "Br1": {"Vzz_1e21_V_per_m2": -8.25, "asymmetry": 0.76, "Vzz_axis": "at 88° to its shortest bond (to V)", "isotope": "79Br", "quadrupole_coupling_size_MHz": 61.6, "highest_NQR_line_MHz": 33.6}, "Br2": {"Vzz_1e21_V_per_m2": -7.09, "asymmetry": 0.21, "Vzz_axis": "along c", "isotope": "79Br", "quadrupole_coupling_size_MHz": 52.9, "highest_NQR_line_MHz": 26.6}}}, "ground_state": {"method": "r²SCAN+U+rVV10", "program": "dft", "energy_above_hull_meV_per_atom": 28, "magnetic_order": "ferromagnetic", "kind_of_order_is_decided_in_this_method": false}, "notes_on_the_results": {"notes": ["By Löwdin's projections, Br1's p orbital along the axis of Vzz holds 1.84 electrons, and the two across it 1.81 each on average; Br2's p orbital along the axis of Vzz holds 1.82 electrons, and the two across it 1.78 each on average. These counts move charge from anions to cations, so they compare only between sites with like neighbours, and to about 0.03 electron. In our tests an imbalance of under 0.2 electron followed the gradient poorly.", "The remaining notes are on the crystal's structure and ground state.", "The magnetic order is undecided, since the lowest states are too close to rank with confidence.", "The gap depends on the order: in r²SCAN+U+rVV10 and on the same k-points, another state, with opposed spins and no net moment, has a gap that is 0.14 eV wider."]}, "run_times": {"this_property": ["r²SCAN+U+rVV10 single point with electric field gradients (14 atoms, 120 k-points, spin-polarised): 15 s on 16 vCPUs (AMD EPYC).", "r²SCAN+U+rVV10 single point (14 atoms, 120 k-points, spin-polarised): 55 s on 16 vCPUs (Intel Xeon).", "Together these used 19 vCPU-minutes."]}}